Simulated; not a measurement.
{"formula": "Ag7AsS6", "space_group": "P2_13", "property": "relaxed structure and ground state", "method": {"name": "r²SCAN", "program": "ABINIT 10.8.3", "in_general": "The crystal is relaxed with density functional theory in ABINIT, a plane-wave PAW code, using r²SCAN, a meta-GGA functional, with spin. DFT starts from a learned potential's guess (PET-MAD or PET-OMat) where that lies near the starting structure, and from the starting structure too where the guess goes far. A few collinear magnetic orders are tried wherever a moment survives, and the relaxation keeps the starting symmetry unless such an order lowers it. All this is at 0 K, for perfectly ordered crystals, without zero-point energy, spin–orbit coupling, a Hubbard U or long-range dispersion forces. ABINIT's PAW files are the JTH set, which was made with PBE."}, "structure": {"cell": {"a": 10.515}, "sites": [["Ag", "4a", 0.3489, 0.3489, 0.3489], ["Ag", "12b", 0.0128, 0.2793, 0.0094], ["Ag", "12b", 0.074, 0.8994, 0.7358], ["As", "4a", 0.7479, 0.7479, 0.7479], ["S", "4a", 0.2169, 0.2169, 0.2169], ["S", "4a", 0.4817, 0.4817, 0.4817], ["S", "4a", 0.8689, 0.8689, 0.8689], ["S", "12b", 0.1298, 0.1215, 0.8634]], "relaxed_in": "r²SCAN", "starting_structure": "a measured one from the Crystallography Open Database", "before_relaxation": {"space_group": "P2_13", "cell": {"a": 10.475}, "sites": [["Ag", "4a", 0.354, 0.354, 0.354], ["Ag", "12b", 0.009, 0.2733, 0.0185], ["Ag", "12b", 0.0746, 0.9034, 0.7349], ["As", "4a", 0.7527, 0.7527, 0.7527], ["S", "4a", 0.2202, 0.2202, 0.2202], ["S", "4a", 0.4868, 0.4868, 0.4868], ["S", "4a", 0.8736, 0.8736, 0.8736], ["S", "12b", 0.1234, 0.1279, 0.8575]]}}, "values": {"volume_Å3_per_atom": 20.76, "density_g_per_cm3": 5.84, "formation_energy_eV_per_atom": -0.148, "band_gap_eV": 0.79, "least_direct_gap_eV": 0.79, "magnetic_order": "none"}, "measured": ["Measured at an unlisted temperature: a = 10.475 Å (Pertlik, Journal of Solid State Chemistry, 1994; COD 9012202). The relaxed volume is 1.1% larger. In the measured cell, the relaxed fractional coordinates put every atom within 0.13 Å of its measured place."], "notes_on_the_results": {"notes": ["Relaxed Ag₇AsS₆: space group P2_13, 56 atoms in the primitive cell, 20.76 Å³ per atom, 5.84 g/cm³", "Neighbours: Ag1 has 2 S at 2.40 and 2.42 Å (180° apart) and 3 Ag at 2.98 Å. Ag2 has 4 S (3 at 2.52 to 2.57 and 1 at 3.13 Å) and 2 Ag at 2.97 and 3.01 Å [AgS₄, with angles of 87 to 134°]. Ag3 has 4 S at 2.52 to 2.78 Å and 3 Ag (1 at 2.97, 1 at 2.98 and 1 at 3.01 Å) [AgS₄, with angles of 91 to 135°]. As has 4 S (3 at 2.19 and 1 at 2.20 Å) [AsS₄ tetrahedron]. S1 has 7 Ag (1 at 2.40, 3 at 2.52 and 3 at 3.13 Å). S2 has 7 Ag (1 at 2.42, 3 at 2.53 and 3 at 2.78 Å). S3 and S4 have 1 As at 2.19 to 2.20 Å and 3 Ag at 2.52 to 2.76 Å.", "Formation energy: −0.148 eV per atom, from fcc Ag (space group Fm-3m), black As (space group Cmce, not its usual form) and orthorhombic S₈ (space group Fddd).", "Magnetism: no moments survive from a start with parallel spins.", "Band gap (r²SCAN): 0.79 eV, direct, at Γ."]}, "run_times": {"this_calculation": ["The learned potential PET-MAD, first guess at the structure, which DFT may not use (56 atoms): 13 s on 4 vCPUs (AMD EPYC).", "ABINIT, r²SCAN single point, 3 runs (56 atoms): from 18 min (3×3×3 k-mesh) to 23 min (4 k-points, spin-polarised, light settings) on 16 vCPUs (AMD EPYC), summing to 61 min.", "The learned potential PET-OMat, finite-difference Hessian to precondition DFT's relaxation (56 atoms): 17 s on 4 vCPUs (Intel Xeon).", "ABINIT, r²SCAN relaxation (56 atoms, 3×3×3 k-mesh, 4 steps): 61 min on 16 vCPUs (AMD EPYC).", "ABINIT, r²SCAN single point with band energies (56 atoms, 3×3×3 k-mesh, bands at 45 k-points): 52 min on 16 vCPUs (AMD EPYC).", "Together these used 46 vCPU-hours."]}}